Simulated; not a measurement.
{"formula": "TaV2Pt8", "space_group": "C2/m", "property": "relaxed structure and formation energy", "method": {"name": "r²SCAN", "program": "our DFT code", "known_error": "On magnetic metals in our tests, it missed measured formation enthalpies by 0.08 eV per atom and volumes by 2% on average. Its competing phases and elements may have used any of our builds. Put on one zero, their energies agreed within 0.13 meV per atom in nine of ten, but about one magnetic run in fifty ended in another state."}, "notes": ["A learned potential took the relaxation's first steps, and DFT finished it. No distortion of lower symmetry was looked for, except any that an order of spins or orbitals brings, so the crystal may be unstable against one.", "The values with spin–orbit coupling rest on a further run, with no atom moved and the spins started along c. All the others leave it out. In our tests on six compounds, our DFT code and VASP differed by 0.01 eV per atom on average in the coupling's effect on the formation energy.", "The hull is built from a list of measured and predicted phases of these elements, in the same method. Most of those were relaxed by a learned potential and then loosely by DFT, which in a few left the potential's cell as it was.", "In our tests the cohesive energies of 22 transition metals missed by 0.4 eV per atom on average, and a compound carries its elements' errors in proportion.", "The states at the Fermi level are averaged over about 0.1 eV.", "A label such as Pt1 counts that element's sites, in the structure's order.", "The formation energy is relative to bcc Ta, bcc V and fcc Pt.", "Our list of phases has no other structure of this formula, so none was compared.", "r²SCAN can give a metal moments that are too large, or that the real one lacks, and can choose the wrong order."], "structure": {"cell": {"a": 14.12, "b": 3.92, "c": 6.258, "beta": 106.8}, "sites": [["Ta", "2a", 0, 0, 0], ["V", "4i", 0.2796, 0, 0.3574], ["Pt", "4i", 0.1032, 0, 0.4517], ["Pt", "4i", 0.1822, 0, 0.9164], ["Pt", "4i", 0.3595, 0, 0.8088], ["Pt", "4i", 0.4552, 0, 0.2706]], "relaxed_in": "r²SCAN", "before_relaxation": {"source": "a calculated one from the Alexandria database", "space_group": "C2/m", "cell": {"a": 14.194, "b": 3.946, "c": 6.322, "beta": 107.41}, "sites": [["Ta", "2a", 0, 0, 0], ["V", "4i", 0.2812, 0, 0.3534], ["Pt", "4i", 0.1059, 0, 0.4531], ["Pt", "4i", 0.1819, 0, 0.9142], ["Pt", "4i", 0.3583, 0, 0.8059], ["Pt", "4i", 0.4563, 0, 0.2696]]}}, "values": {"formation_energy_eV_per_atom": -0.601, "energy_above_hull_meV_per_atom": 36, "cohesive_energy_eV_per_atom": 6.31, "band_gap_eV": 0.0, "states_at_fermi_level_per_eV_per_atom": 0.77, "unenhanced_sommerfeld_coefficient_mJ_per_K2_per_mol_of_atoms": 1.82, "density_g_per_cm3": 18.46, "volume_Å3_per_atom": 15.07, "magnetic_order": "antiferromagnetic", "kind_of_order_is_decided_in_this_method": true, "net_moment_μB_per_formula_unit": 0.0, "formation_energy_with_spin_orbit_eV_per_atom": -0.586, "band_gap_with_spin_orbit_eV": 0.0, "states_at_fermi_level_with_spin_orbit_per_eV_per_atom": 0.71, "dimensions_of_bonding": 3, "is_polar": false, "nearest_neighbours_Å": {"V–Pt": 2.62, "Pt–Pt": 2.7, "Ta–Pt": 2.77}, "neighbours": {"Ta": "12 Pt (2 at 2.77, 6 at 2.78 and 4 at 2.80 Å) [cuboctahedron]", "V": "10 Pt at 2.62 to 2.76 Å and 2 V at 2.93 Å [cuboctahedron]", "Pt1": "3 V (2 at 2.62 and 1 at 2.72 Å), 8 Pt at 2.70 to 3.14 Å and 1 Ta at 2.78 Å [cuboctahedron]", "Pt2": "3 V (1 at 2.70 and 2 at 2.76 Å), 8 Pt at 2.73 to 2.80 Å and 1 Ta at 2.77 Å [cuboctahedron]", "Pt3": "7 Pt at 2.70 to 2.81 Å, 3 V (1 at 2.72 and 2 at 2.76 Å) and 2 Ta at 2.80 Å [cuboctahedron]", "Pt4": "1 V at 2.69 Å, 9 Pt at 2.77 to 2.89 Å and 2 Ta at 2.78 Å [cuboctahedron]"}, "shortest_distances_of_other_pairs_Å": {"Ta–Ta": 3.92, "Ta–V": 3.93}, "lowest_mixture_of_other_formulas": [{"formula": "TaPt3", "space_group": "P2_1/m", "share_of_atoms": 0.364, "formation_energy_eV_per_atom": -0.769, "structure_is_from": "the Materials Project"}, {"formula": "VPt3", "space_group": "Pm-3m", "share_of_atoms": 0.364, "formation_energy_eV_per_atom": -0.524, "structure_is_from": "the Materials Project"}, {"formula": "VPt2", "space_group": "Immm", "share_of_atoms": 0.273, "formation_energy_eV_per_atom": -0.615, "structure_is_from": "the Materials Project"}], "energy_above_that_mixture_meV_per_atom": 36}, "run_times": {"relaxation_and_ground_state": ["The learned potential PET-OMat, first guess at the structure, which DFT may not use (11 atoms): 11 s on 4 vCPUs (Intel Xeon).", "Our DFT code, r²SCAN single point (11 atoms, 72 k-points, spin-polarised): 11 s on 4 vCPUs (AMD EPYC).", "Our DFT code, r²SCAN single point, 21 runs: from 4 s (11 atoms, 336 k-points, light settings) to 2.5 min (22 atoms, 168 k-points, spin-polarised, light settings) on 16 vCPUs, summing to 11 min.", "Our DFT code, r²SCAN relaxation, 3 runs (spin-polarised): from 16 s (11 atoms, 240 k-points, 6 steps) to 71 s (22 atoms, 300 k-points, 4 steps) on 16 vCPUs, summing to 2.5 min.", "Our DFT code, r²SCAN single point with band energies (22 atoms, 300 k-points, bands at 232 k-points, spin-polarised): 78 s on 16 vCPUs (AMD EPYC).", "Our DFT code, r²SCAN single point with density of states (22 atoms, 54 k-points, 432-point k-mesh for the density of states, spin-polarised): 63 s on 16 vCPUs (Intel Xeon).", "Our DFT code, r²SCAN+SOC single point with density of states (22 atoms, 54 k-points, 432-point k-mesh for the density of states): 90 s on 16 vCPUs (AMD EPYC).", "Together these used 4.6 vCPU-hours."]}}